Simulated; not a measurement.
{"series": "Crystals of Gd with 3 ligands bound by 5 C", "what_changes": "the ligands, or the crystal's form", "about": "These values are gathered from the members' own records, and the series may have further members that aren't given here. A pair of members is compared in the methods that have both. The methods disagree on it if two put it in opposite orders, each by more than any stated margin, and it's otherwise too close to tell if one is within that margin. Signs are counted likewise. A percentage is null where the mean size is within the margin. Agreement between methods doesn't show that they're right.", "quantities": [{"quantity": "the static energy of sublimation, in kJ/mol", "methods_and_checks": ["Plane-wave PAW DFT in VASP 6.6.1, at 520 eV, without spin–orbit coupling. rev-vdW-DF2 relaxed the crystal, with its cell and in its starting symmetry unless a mode at Γ proved clearly unstable, and the free molecule. r²SCAN-D4, r²SCAN+rVV10 and, in all but the dearest crystals, PBE0-D4 are single points on those structures. The compound is taken to stay this crystal and to evaporate whole: melting, other crystal forms, the loss of a ligand and decomposition weren't calculated, so a value doesn't show that it can be sublimed. In a check against measurements, rev-vdW-DF2 met our marks for enthalpies and temperatures, but missed our mark for changes between like compounds. They're mostly halides, carbonyls, cyclopentadienyls and β-diketonates, with no amide or alkoxide. Some vibrations, single points and gases' shapes were redone after its first scores. On 69 measured crystals the enthalpy's mean error was 13% in rev-vdW-DF2, 13% in r²SCAN-D4, 19% in r²SCAN+rVV10 and 11% in PBE0-D4, with biases of +8%, +3%, +17% and +3%. Part of that is the measurements', as two of one compound differ by 13% on average, in the 39 that have several. In rev-vdW-DF2 the change between 92 like pairs was off by 14 kJ/mol (81% of its mean size), with the right sign in 40 of the 53 changes of 10 kJ/mol or more. On 29, the kelvins at which a measured pressure is reached were off by 8%, 12%, 8% and 12%, in that order of methods, and the pressures by a mean 1.0, 1.6, 1.0 and 1.7 powers of ten. For the 16 metal-organics, hypothetical packings included, log10 of the calculated pressure over the measured one averaged +1.2, +1.9, +0.1 and +2.4, and 9 M(acac)3's entropies of sublimation were 12 to 20% too high, which r²SCAN+rVV10's high enthalpies offset. Hypothetical packings were off by 24% in 25 enthalpies and 15% in 6 temperatures, in rev-vdW-DF2. The worst temperature, ZrBr4's, was off by -44%."], "members": [{"member": "Gd(C5H5)3 (C5H5 is c1cc[cH-]c1) in P2_1/c, hypothetical, packed as its analogue in COD 4075336", "rev-vdW-DF2": 139.7, "r²SCAN-D4": 124.8, "r²SCAN+rVV10": 145.1, "PBE0-D4": 119.0}, {"member": "Gd(C5HMe4)3 (C5HMe4 is Cc1c(C)c(C)[cH-]c1C) in R-3, hypothetical, packed as its analogue in COD 1554157", "rev-vdW-DF2": 153.2, "r²SCAN-D4": 133.9, "r²SCAN+rVV10": 159.8, "PBE0-D4": 123.8}, {"member": "Gd(C5H4SiMe3)3 (C5H4SiMe3 is C[Si](C)(C)c1cc[cH-]c1) in Pbca, COD 4120019", "rev-vdW-DF2": 156.5, "r²SCAN-D4": 133.1, "r²SCAN+rVV10": 154.5, "PBE0-D4": 134.0}, {"member": "Gd(C13H23)3 (C13H23 is C=C(C=C([CH2-])C(C)(C)C)C(C)(C)C) in P-1, hypothetical, packed as its analogue in COD 7047469", "rev-vdW-DF2": 174.3, "r²SCAN-D4": 146.6, "r²SCAN+rVV10": 179.0, "PBE0-D4": 136.4}, {"member": "Gd(C11H21Si2)3 (C11H21Si2 is C[Si](C)(C)c1cc[c-]([Si](C)(C)C)c1) in P2_1/c, hypothetical, packed as its analogue in COD 4077884", "rev-vdW-DF2": 180.8, "r²SCAN-D4": 153.1, "r²SCAN+rVV10": 177.9, "PBE0-D4": 153.8}], "agreement": {"margin": 2.0, "all methods": {"on_each_member's_sign": {"agree": 5, "disagree": 0}, "on_each_pair's_order": {"agree": 8, "disagree": 1, "too_close_to_tell": 1}}, "r²SCAN-D4 against rev-vdW-DF2": {"on_each_member's_sign": {"agree": 5, "disagree": 0}, "on_each_pair's_order": {"agree": 9, "disagree": 0, "too_close_to_tell": 1}, "mean_difference": -22.6, "mean_absolute_difference_as_percent_of_the_mean_size": 14.0, "mean_absolute_difference_in_changes_between_members_as_percent_of_their_mean_size": 32.9}, "r²SCAN+rVV10 against rev-vdW-DF2": {"on_each_member's_sign": {"agree": 5, "disagree": 0}, "on_each_pair's_order": {"agree": 8, "disagree": 1, "too_close_to_tell": 1}, "mean_difference": 2.36, "mean_absolute_difference_as_percent_of_the_mean_size": 2.7, "mean_absolute_difference_in_changes_between_members_as_percent_of_their_mean_size": 25.6}, "PBE0-D4 against rev-vdW-DF2": {"on_each_member's_sign": {"agree": 5, "disagree": 0}, "on_each_pair's_order": {"agree": 10, "disagree": 0}, "mean_difference": -27.5, "mean_absolute_difference_as_percent_of_the_mean_size": 17.1, "mean_absolute_difference_in_changes_between_members_as_percent_of_their_mean_size": 40.0}}}]}